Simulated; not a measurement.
{"material": "amorphous Ge₁₆Se₇₀S₁₄", "family": "infrared chalcogenide glasses", "design": {"base": "Se", "second": "Ge", "second_percent": 16, "third": "S", "third_percent": 14, "fourth": null, "fourth_percent": 0}, "nominal_atomic_percent": {"Ge": 16.0, "S": 14.0, "Se": 70.0}, "method": "One cell of this glass, which learned potentials quenched from the melt and DFT then relaxed. One cell's values scatter about the glass's. The melts were cooled under a load, which was chosen to bring six trial glasses near their measured densities. So fast a quench leaves more disorder than a real glass has, and the composition may really crystallise or unmix. VASP then calculated the cells in r²SCAN+rVV10 at one k-point, without spin. A cell counts as relaxed if no force is over 0.15 eV/Å. A learned potential proposes how the ions follow a strain or a field, and directions in which it slides are pinned. That can leave one cell's modulus a fifth too high. The moduli are Voigt's averages, an upper bound. Neighbours are counted within 0.4 Å of the sum of their covalent radii but not across four-membered rings, and their means are over the atoms. The mean bond length averages each kind of bond's median. The formation energy is from the elements' crystals and molecules, whose runs had their own cutoff and k-meshes, with no correction. The electrons' responses are plain r²SCAN's. The spectrum is of independent electrons on a finer mesh, with the empty bands raised by HSE06's shift. Tauc's line is fitted where α is 100,000 to 400,000 per cm. The index is at 1550 nm, from that spectrum alone. The index leaves out the defects' absorption, below the Tauc gap or under 0.25 eV in r²SCAN. A nearly gapless cell's index can be a fifth from the others'.", "check_against_measurements": {"summary": "Against measurements on chalcogenide films and glasses, this method's mean error, and its root-mean-square error in a change, were: density 3% low and 4% (32 cases, and 1 with no value); Young's modulus 14% low and 20% (32 cases); index 7% high and 11% (18 cases); dielectric constant κ 4% high and 24% (8 cases, and 2 with no value); Tauc gap 22% low and 29% (27 cases). Over amorphous materials of all sorts, they were 1% high and 2% for 50 bond lengths, and 1% high and 13% for 53 coordination numbers. Between like materials the Tauc gap did no better than predicting no change. There were too few cases to judge dielectric constant κ. No formation energy or thermal conductivity was compared.", "properties": {"density": {"bar": "met", "least_change_taken_as_resolved": "10%"}, "Young's modulus": {"bar": "missed, with an error in a change of 20%, against a bar of 13% and 44% for predicting no change", "least_change_taken_as_resolved": "22%"}, "refractive index": {"bar": "missed, with an error in a change of 11%, against a bar of 3.5% and 22% for predicting no change", "least_change_taken_as_resolved": "13%"}, "mean bond length": {"bar": "missed, with an error in a change of 2.7% among films, against a bar of 2% and 22% for predicting no change", "least_change_taken_as_resolved": "4%"}, "mean coordination number": {"bar": "missed, with an error in a change of 13% (15% among films), against a bar of 10% and 69% for predicting no change", "least_change_taken_as_resolved": "17%"}}, "failed": {"Tauc gap, between like materials": "an error in a change of 29%, against a bar of 9% and 24% for predicting no change"}}, "atoms_in_the_cell": {"Ge": 16, "S": 14, "Se": 70}, "density_g_per_cm3": 3.728, "youngs_modulus_gpa": 12.724, "mean_coordination": 2.32, "mean_bond_length_angstrom": 2.336, "formation_energy_ev_per_atom": -0.054, "static_dielectric_constant": 7.065, "refractive_index": 2.359, "tauc_gap_ev": 1.911, "bulk_modulus_gpa": 9.723, "shear_modulus_gpa": 4.963, "electronic_dielectric_constant": 5.535, "hse06_gap_between_levels_at_gamma_ev": 1.906, "failures": [], "structure_from_the_learned_potential": {"cubic_cell_side_angstrom": 14.584, "positions_angstrom": {"Ge": [[5.94, 10.508, 2.363], [12.695, 12.897, 9.649], [7.687, 8.919, 5.789], [12.383, 11.506, 6.719], [1.113, 9.176, 2.752], [0.571, 0.954, 3.031], [8.32, 9.185, 9.323], [6.38, 12.558, 0.232], [4.802, 14.217, 12.34], [7.177, 7.218, 2.776], [8.677, 1.573, 4.016], [7.426, 2.004, 7.023], [6.635, 6.407, 9.8], [1.6, 13.854, 10.461], [1.639, 6.207, 1.135], [14.152, 12.104, 3.978]], "S": [[13.602, 14.25, 3.964], [2.79, 5.124, 8.155], [7.763, 11.085, 1.156], [11.906, 8.459, 13.59], [5.11, 5.514, 11.208], [2.631, 13.743, 12.442], [5.261, 0.959, 10.619], [0.904, 1.367, 10.028], [12.698, 10.127, 12.737], [9.44, 8.279, 11.014], [6.199, 8.544, 9.475], [14.017, 4.903, 8.424], [12.313, 10.845, 8.825], [1.317, 4.857, 13.943]], "Se": [[5.394, 11.33, 4.575], [3.203, 3.177, 1.648], [14.075, 0.161, 14.499], [12.852, 12.821, 0.518], [8.969, 6.184, 10.456], [9.393, 8.396, 7.34], [11.604, 1.392, 12.665], [13.423, 6.655, 9.551], [12.76, 5.536, 11.577], [1.572, 1.724, 7.943], [14.214, 6.051, 2.456], [12.115, 3.769, 8.066], [2.901, 10.343, 11.604], [10.769, 5.5, 7.246], [5.701, 2.4, 5.348], [8.362, 2.795, 13.707], [2.445, 8.788, 4.712], [6.954, 0.231, 0.722], [1.285, 11.531, 2.476], [9.392, 12.809, 3.966], [12.092, 11.019, 3.304], [10.858, 4.617, 3.471], [4.867, 0.884, 14.383], [13.082, 14.552, 8.001], [11.746, 6.02, 5.218], [5.698, 7.65, 5.834], [0.663, 3.877, 4.362], [7.111, 11.168, 6.184], [10.68, 13.708, 10.634], [14.053, 10.956, 14.294], [7.173, 14.353, 7.799], [9.527, 2.393, 6.043], [2.588, 8.082, 11.246], [11.29, 9.972, 5.309], [14.305, 12.687, 11.32], [7.483, 14.13, 4.415], [1.557, 0.07, 1.08], [13.837, 2.852, 2.631], [6.547, 5.818, 4.584], [6.565, 5.249, 7.77], [6.9, 3.052, 3.418], [1.214, 7.202, 5.906], [4.438, 7.158, 12.475], [8.249, 6.005, 1.049], [2.614, 12.72, 8.635], [13.494, 8.305, 2.792], [4.12, 11.411, 9.875], [8.133, 11.505, 9.563], [3.188, 3.673, 13.922], [0.092, 11.389, 6.144], [13.497, 6.919, 13.272], [6.234, 12.35, 12.489], [9.743, 13.767, 1.829], [5.289, 8.285, 1.842], [9.662, 11.764, 11.37], [3.576, 5.407, 2.306], [4.359, 11.939, 1.288], [8.683, 8.826, 3.64], [7.246, 3.292, 8.993], [1.983, 8.485, 0.641], [7.325, 0.35, 10.078], [2.675, 5.362, 5.905], [10.458, 1.339, 2.496], [10.503, 6.096, 1.696], [11.403, 13.665, 6.579], [2.068, 1.939, 4.631], [9.498, 0.646, 13.45], [3.495, 3.068, 8.229], [11.842, 3.315, 14.021], [9.979, 4.209, 12.844]]}}, "structure_relaxed_by_dft": {"cubic_cell_side_angstrom": 14.705, "positions_angstrom": {"Ge": [[6.043, 10.563, 2.395], [12.762, 13.105, 9.718], [7.733, 8.971, 5.858], [12.533, 11.673, 6.791], [1.107, 9.196, 2.748], [0.557, 0.928, 3.086], [8.338, 9.292, 9.36], [6.4, 12.644, 0.264], [4.814, 14.27, 12.442], [7.24, 7.244, 2.841], [8.722, 1.593, 4.114], [7.517, 2.067, 7.149], [6.736, 6.473, 9.912], [1.542, 14.004, 10.605], [1.702, 6.281, 1.07], [14.256, 12.195, 3.989]], "S": [[13.626, 14.328, 3.856], [2.878, 5.211, 8.139], [7.833, 11.19, 1.169], [12.013, 8.641, 13.59], [5.223, 5.587, 11.354], [2.619, 13.813, 12.568], [5.275, 0.877, 10.687], [0.902, 1.395, 10.062], [12.944, 10.237, 12.737], [9.464, 8.451, 11.086], [6.222, 8.594, 9.531], [14.199, 5.007, 8.53], [12.534, 11.015, 8.917], [1.381, 4.934, 13.985]], "Se": [[5.489, 11.419, 4.573], [3.215, 3.239, 1.61], [14.244, 0.111, 14.696], [13.014, 12.87, 0.544], [9.073, 6.334, 10.554], [9.447, 8.466, 7.415], [11.711, 1.372, 12.835], [13.559, 6.766, 9.623], [12.735, 5.705, 11.614], [1.747, 1.753, 8.047], [14.321, 6.031, 2.241], [12.319, 3.871, 8.036], [2.891, 10.386, 11.769], [10.913, 5.552, 7.222], [5.742, 2.444, 5.511], [8.445, 2.764, 13.907], [2.398, 8.769, 4.72], [6.927, 0.208, 0.746], [1.271, 11.566, 2.494], [9.552, 12.938, 3.966], [12.223, 11.051, 3.367], [11.121, 4.671, 3.426], [4.849, 0.818, 14.49], [13.208, 0.022, 8.049], [11.818, 6.167, 5.173], [5.756, 7.685, 5.882], [0.725, 3.878, 4.382], [7.184, 11.241, 6.208], [10.687, 13.836, 10.646], [14.213, 11.036, 14.403], [7.308, 14.504, 7.884], [9.596, 2.481, 6.12], [2.664, 8.113, 11.425], [11.442, 10.085, 5.411], [14.246, 13.11, 11.533], [7.621, 14.211, 4.489], [1.584, 14.694, 1.165], [14.02, 2.849, 2.612], [6.622, 5.835, 4.649], [6.686, 5.269, 7.892], [6.903, 3.031, 3.532], [1.151, 7.097, 5.789], [4.554, 7.239, 12.61], [8.26, 5.956, 1.135], [2.409, 12.69, 8.81], [13.624, 8.282, 2.746], [4.035, 11.516, 10.012], [8.044, 11.621, 9.588], [3.212, 3.687, 14.018], [0.119, 11.593, 6.176], [13.464, 6.964, 13.412], [6.264, 12.422, 12.617], [9.841, 13.939, 1.842], [5.354, 8.346, 1.918], [9.648, 11.888, 11.324], [3.616, 5.472, 2.264], [4.402, 11.963, 1.327], [8.735, 8.881, 3.701], [7.306, 3.302, 9.161], [2.04, 8.581, 0.628], [7.375, 0.344, 10.178], [2.711, 5.333, 5.869], [10.477, 1.406, 2.548], [10.545, 6.11, 1.698], [11.519, 13.817, 6.653], [2.043, 1.868, 4.707], [9.569, 0.637, 13.533], [3.619, 3.182, 8.374], [11.913, 3.299, 14.157], [10.015, 4.22, 13.039]]}}, "run_times": ["melt and quench on a learned NEP in LAMMPS, and an anneal on PET-MAD-S 1.6, 6 runs (100 atoms): 1,188 to 1,367 s each on 4 vCPUs (AMD EPYC).", "r²SCAN+rVV10 relaxation in VASP, 6 runs (100 atoms): 527 to 1,697 s each on 16 vCPUs (AMD EPYC).", "r²SCAN response to a field in VASP, 4 runs (100 atoms): 1,831 to 4,478 s each on 16 vCPUs (AMD EPYC, Intel Xeon).", "r²SCAN+rVV10 force constants in VASP, 4 runs (100 atoms): 788 to 1,212 s each on 16 vCPUs (AMD EPYC).", "r²SCAN+rVV10 elastic constants in VASP, 6 runs (100 atoms): 842 to 1,435 s each on 16 vCPUs (AMD EPYC, Intel Xeon).", "HSE06 levels in VASP, 4 runs (100 atoms): 220 to 247 s each on 16 vCPUs (AMD EPYC).", "r²SCAN optical spectrum in VASP, 4 runs (100 atoms): 584 to 1,473 s each on 16 vCPUs (AMD EPYC)."]}